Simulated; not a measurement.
{"subject": "InGaZnO₄ with Sb on 25% of the In sites (3.1×10²¹ cm⁻³)", "series": ["Dopants on 25% of the In sites of InGaZnO₄ (3.1×10²¹ cm⁻³)", "Sb on In in InGaZnO₄"], "host": {"name": "InGaZnO₄", "space_group": "R3m", "conventional_vectors_ang": {"a": [-1.655, 2.867, 0.0], "b": [3.311, 0.0, 0.0], "c": [0.0, 0.0, -25.765]}, "about": "Its lattice was relaxed beforehand in our DFT code, with r²SCAN. It's a crystal with its Ga and Zn in separate layers. Real IGZO has those mixed, and in transistors is mostly amorphous.", "conduction_edge_at": "Γ", "valence_edge_at": "0.33 of the way from Γ to Z"}, "cell": {"about": "One neutral dopant in a periodic cell with the undoped lattice, so the dopants form an ordered array, all of them substitutional, with no pairs, clusters or compensating defects. It doesn't show whether so much can be dissolved, or how much of it would be active in a real sample. In particular, one neutral dopant can't form a negative DX centre by taking another's electron.", "formula": "Zn4In3Ga4O16Sb", "nearest_dopants_apart_ang": 6.6, "vectors_ang": [[-3.311, 5.734, 0.0], [6.621, 0.0, 0.0], [0.0, -3.823, -8.588]]}, "structure": {"method": "r²SCAN in VASP 6.6.1 (our patched build), on a k-mesh of 4×4×4, shifted off Γ, with our own optimiser. PBEsol first relaxed 6 starts with no symmetry in a cell of 63 atoms: the dopant on its site, with its neighbours moved out or in, with a bond broken in either of two ways, and shaken. r²SCAN then relaxed the lowest few there, each with the symmetry that it nearly had, and the best once more with no symmetry and a bond stretched. That search was repeated in a cell of 28 atoms, where free electrons cost more, and its best form, if new, was tried too. The lowest, and up to five others that might be lower at this concentration, were then relaxed in this cell. A form with less symmetry is taken only if it's lower by about 0.03 eV. In r²SCAN, a dopant whose valence differs from the replaced atom's began with a moment, and unless one is given lost it, or was lower without it. A hybrid's own relaxation, which wasn't run, might trap a carrier that this leaves free.", "known_error": "The search can miss a lower form for a dopant with two or more spare electrons. ", "site": "In site, beside 6 O", "point_group": "3m", "keeps_the_site's_symmetry": true, "dopant's_move_ang": 0.06, "bonds_ang": ["O 2.249", "O 2.249", "O 2.249", "O 2.275", "O 2.275", "O 2.275"], "the_replaced_atom's_bonds_ang": ["O 2.185", "O 2.185", "O 2.185", "O 2.191", "O 2.191", "O 2.191"], "atoms_near_the_dopant_ang": ["Sb 0.000 0.000 0.000", "O 0.000 -1.996 1.037", "O 1.729 0.998 1.037", "O -1.729 0.998 1.037", "O 1.703 -0.983 -1.143", "O -1.703 -0.983 -1.143", "O 0.000 1.967 -1.143", "O 0.000 0.000 -3.053"]}, "lattice_strain": {"method": "r²SCAN in VASP 6.6.1 (our patched build): the doped cell's stress, less the undoped cell's and corrected for the plane waves' cutoff and the forces left on its atoms, over the host's stiffness. This is the strain that would free the cell, to first order, averaged over the dopant's orientations. It includes the free carriers' own effect. The bands below are at the undoped lattice, and the gap's further change is the undoped host's under this strain, in r²SCAN.", "known_error": "Against measured lattices, for 17 dopants in Si, Ge, diamond, GaAs, GaSb and two oxides, the median error in the strain over the dopants' density was 0.25 Å³, or 9%, with every sign right, which passed our check. In those oxides, Nb's in SrTiO₃ was 1% too large, and Sn's in In₂O₃ 37% too small. It has no layered host.", "mean_linear_strain_percent": 0.619, "by_axis_percent": {"across c": 0.879, "along c": 0.099}, "linear_strain_over_the_dopants'_density_ang3": 2.02, "gap's_further_change_eV": -0.058}, "bands": {"method": "Each method is a self-consistent run in VASP 6.6.1 (our patched build) on the structure above, with a Gaussian smearing of 0.08 eV and no spin–orbit coupling. Our own script unfolds its orbitals by projecting them on the host's Bloch states. A doped cell's band edge is where most of the weight of the host's edge state has gone, so the dopant's own states may lie in the gap beyond it. Where the dopant splits degenerate states, an edge or valley is the mean of those that fold onto one k-point of the cell. Changes are from the same cell with no dopant, and an edge's own shift is against the mean potential at the cores of the host's atoms beyond the dopant's neighbours. A share on an atom is that of the weight within all the atoms' spheres. Carriers count as free where over half of their orbital (or 35%, if that gives a whole number of them) lies on the host's few states nearest the edge, or nearly all on its nearest dozen, and the edge itself holds some. Two filled orbitals that share one such state evenly count as one. The plane waves reach 430 eV, with the PAW files Ga_d_GW, In_d_GW, O_GW, Sb_GW and Zn_GW. Levels are from the doped cell's valence edge, and their ranges are over the k-points that were run. The dopant's own are the states with over a quarter of their weight on it, within the energies that were looked at. For these levels, an edge that isn't well defined is taken as the undoped cell's, aligned by the potential at the cores, or, in a cell with no free carriers or partly filled band, as its lowest empty level, if that is higher.", "known_error": "Which of a dopant's carriers are bound, and its own levels, weren't checked against measurements, and one dopant in a cell can't be a mixture of charge states. Mo on 6.25% of In₂O₃'s In sites has no free electrons here in HSE06, though measured Mo-doped films have 2 to 5×10²⁰ cm⁻³. In our tests on F in ZnO and Al in Si, a cutoff of 620 eV with finer grids moved the meta-GGAs' change of gap, Fermi level and mass by at most 1%. For Al in 54 atoms of Si, a finer k-mesh moved HSE06's by 3%, 1% and under 1%. The array's shape matters. For 147 dopants in two shapes of cell, scaled to one concentration, r²SCAN's change of gap differed by a median of 0.012 eV (28% of it), and for one in ten by over 0.04 eV, or more than its own size. ", "HSE06, a screened hybrid": {"k_mesh": "3×3×3, through Γ", "spin": "It was run without spin.", "outcome": "It gives no free carriers.", "undoped_gap_eV": 2.996, "conduction_edge": {"note": "It isn't well defined, since the dopant spreads its weight over levels that lie well apart.", "split_between": [{"shift_eV": -1.787, "weight_percent": 48}, {"shift_eV": 1.0, "weight_percent": 49}]}, "valence_edge": {"shift_eV": -0.022, "weight_kept_percent": 99, "on_the_dopant_percent": 0.1}, "gap_between_the_cell's_filled_and_empty_bands_at_the_k_points_run_eV": 1.661, "impurity_bands_in_the_gap": [{"range_at_its_few_k_points_eV": [1.23, 2.36], "on_the_dopant_percent": 34, "on_its_neighbours_percent": 56, "can_hold_electrons": 2}], "dopant's_own_levels": [{"shell": "p", "range_at_its_few_k_points_eV": [6.11, 6.68], "on_the_dopant_percent": 39}], "energies_looked_at_eV": [-1.2, 7.5], "notes": ["Its k-mesh is too coarse to give a wide band's mean level or filling, and may part one such band into several entries."]}, "r²SCAN, a meta-GGA": {"k_mesh": "6×6×6, shifted off Γ", "spin": "It was run without spin.", "outcome": "It gives no free carriers.", "undoped_gap_eV": 1.748, "conduction_edge": {"note": "It isn't well defined, since the dopant spreads its weight over levels that lie well apart.", "split_between": [{"shift_eV": -1.11, "weight_percent": 59}, {"shift_eV": 1.1, "weight_percent": 37}]}, "valence_edge": {"shift_eV": -0.004, "weight_kept_percent": 99, "on_the_dopant_percent": 0.1}, "gap_between_the_cell's_filled_and_empty_bands_at_the_k_points_run_eV": 1.001, "conduction_band_at_the_level_that_one_electron_for_each_dopant_would_reach": {"slope_over_the_undoped_band's": 0.93, "at_each_pair_of_k_points": [0.9, 0.95], "with_only_the_seven_nearest_put_down_to_the_array": 0.9, "with_the_array's_own_slowing": 0.67, "weight_kept_percent": 71, "on_the_dopant_percent": 7.7, "mostly_in_its_shell": "p", "on_the_replaced_atom_when_undoped_percent": 6.0}, "impurity_bands_in_the_gap": [{"mean_eV": 1.57, "range_eV": [0.64, 1.85], "filled_percent": 100, "on_the_dopant_percent": 31, "on_its_neighbours_percent": 56, "can_hold_electrons": 2}], "dopant's_own_levels": [{"shell": "s", "lies": "in the gap", "mean_eV": 1.6, "range_eV": [0.93, 1.85], "filled_percent": 100, "on_the_dopant_percent": 32}, {"shell": "p", "lies": "in the conduction band", "mean_eV": 5.41, "range_eV": [4.3, 6.3], "filled_percent": 0, "on_the_dopant_percent": 36}], "energies_looked_at_eV": [-1.2, 6.4]}, "TASK, a meta-GGA made for band gaps": {"k_mesh": "6×6×6, shifted off Γ", "spin": "It was run without spin.", "outcome": "It gives no free carriers.", "undoped_gap_eV": 2.669, "conduction_edge": {"note": "It isn't well defined, since the dopant spreads its weight over levels that lie well apart.", "split_between": [{"shift_eV": -1.68, "weight_percent": 45}, {"shift_eV": 0.894, "weight_percent": 51}]}, "valence_edge": {"shift_eV": -0.009, "weight_kept_percent": 99, "on_the_dopant_percent": 0.1}, "gap_between_the_cell's_filled_and_empty_bands_at_the_k_points_run_eV": 1.592, "conduction_band_at_the_level_that_one_electron_for_each_dopant_would_reach": {"slope_over_the_undoped_band's": 0.92, "at_each_pair_of_k_points": [0.9, 0.95], "with_only_the_seven_nearest_put_down_to_the_array": 0.9, "with_the_array's_own_slowing": 0.69, "weight_kept_percent": 75, "on_the_dopant_percent": 7.4, "mostly_in_its_shell": "p", "on_the_replaced_atom_when_undoped_percent": 5.8}, "impurity_bands_in_the_gap": [{"mean_eV": 1.73, "range_eV": [1.0, 1.98], "filled_percent": 100, "on_the_dopant_percent": 33, "on_its_neighbours_percent": 57, "can_hold_electrons": 2}], "dopant's_own_levels": [{"shell": "s", "lies": "in the gap", "mean_eV": 1.74, "range_eV": [1.03, 1.98], "filled_percent": 100, "on_the_dopant_percent": 33}, {"shell": "p", "lies": "in the conduction band", "mean_eV": 6.18, "range_eV": [5.12, 7.11], "filled_percent": 0, "on_the_dopant_percent": 38}], "energies_looked_at_eV": [-1.2, 7.1]}, "LAK, a meta-GGA made for gaps and bonding": {"k_mesh": "6×6×6, shifted off Γ", "spin": "It was run without spin.", "outcome": "It gives no free carriers.", "undoped_gap_eV": 1.981, "conduction_edge": {"note": "It isn't well defined, since the dopant spreads its weight over levels that lie well apart.", "split_between": [{"shift_eV": -1.211, "weight_percent": 57}, {"shift_eV": 1.069, "weight_percent": 40}]}, "valence_edge": {"shift_eV": -0.005, "weight_kept_percent": 99, "on_the_dopant_percent": 0.1}, "gap_between_the_cell's_filled_and_empty_bands_at_the_k_points_run_eV": 1.111, "conduction_band_at_the_level_that_one_electron_for_each_dopant_would_reach": {"slope_over_the_undoped_band's": 0.92, "at_each_pair_of_k_points": [0.9, 0.94], "with_only_the_seven_nearest_put_down_to_the_array": 0.9, "with_the_array's_own_slowing": 0.67, "weight_kept_percent": 72, "on_the_dopant_percent": 7.8, "mostly_in_its_shell": "p", "on_the_replaced_atom_when_undoped_percent": 5.9}, "impurity_bands_in_the_gap": [{"mean_eV": 1.66, "range_eV": [0.77, 1.94], "filled_percent": 100, "on_the_dopant_percent": 33, "on_its_neighbours_percent": 55, "can_hold_electrons": 2}], "dopant's_own_levels": [{"shell": "s", "lies": "in the gap", "mean_eV": 1.68, "range_eV": [0.81, 1.94], "filled_percent": 100, "on_the_dopant_percent": 33}, {"shell": "p", "lies": "in the conduction band", "mean_eV": 5.67, "range_eV": [4.52, 6.59], "filled_percent": 0, "on_the_dopant_percent": 36}], "energies_looked_at_eV": [-1.1, 6.6]}, "agreement": "The methods agree on the number of free carriers."}, "run_times": ["PBEsol relaxation of a doped cell in VASP, 12 runs (28 to 63 atoms): 66 to 544 s each on 8 vCPUs (AMD EPYC).", "r²SCAN relaxation of a doped cell in VASP, 11 runs (63 atoms): 1,319 to 4,414 s each on 32 vCPUs (AMD EPYC, Intel Xeon).", "r²SCAN relaxation of a doped cell in VASP, 4 runs (28 atoms): 631 to 2,141 s each on 16 vCPUs (AMD EPYC, Intel Xeon).", "r²SCAN relaxation of a doped cell in VASP (28 atoms): 993 s on 8 vCPUs (AMD EPYC).", "r²SCAN bands of the doped cell in VASP (28 atoms): 408 s on 16 vCPUs (AMD EPYC).", "r²SCAN stress of the doped cell in VASP (28 atoms): 630 s on 16 vCPUs (AMD EPYC).", "r²SCAN stress of the undoped cell in VASP (28 atoms): 1,023 s on 16 vCPUs (AMD EPYC).", "r²SCAN bands of the undoped cell in VASP (28 atoms): 681 s on 16 vCPUs (AMD EPYC).", "r²SCAN bands of the undoped cell with carriers in a uniform background in VASP (28 atoms): 618 s on 16 vCPUs (AMD EPYC).", "TASK bands of the doped cell in VASP (28 atoms): 667 s on 16 vCPUs (AMD EPYC).", "TASK bands of the undoped cell in VASP (28 atoms): 800 s on 16 vCPUs (Intel Xeon).", "TASK bands of the undoped cell with carriers in a uniform background in VASP (28 atoms): 610 s on 16 vCPUs (AMD EPYC).", "LAK bands of the doped cell in VASP (28 atoms): 580 s on 16 vCPUs (AMD EPYC).", "LAK bands of the undoped cell in VASP (28 atoms): 643 s on 16 vCPUs (AMD EPYC).", "LAK bands of the undoped cell with carriers in a uniform background in VASP (28 atoms): 654 s on 16 vCPUs (AMD EPYC).", "HSE06 bands of the doped cell in VASP (28 atoms): 2,743 s on 32 vCPUs (AMD EPYC).", "HSE06 bands of the undoped cell in VASP (28 atoms): 3,127 s on 32 vCPUs (AMD EPYC)."]}